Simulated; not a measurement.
{"material": "amorphous Hf₄₆Al₂₉Sc₁₃Si₁₂ oxide", "family": "amorphous high-κ oxides", "design": {"base": "Hf", "second": "Al", "second_percent": 29, "third": "Sc", "third_percent": 13, "fourth": "Si", "fourth_percent": 12, "nitrogen": 0}, "nominal_atomic_percent": {"Al": 10.39, "Hf": 16.49, "O": 64.16, "Sc": 4.66, "Si": 4.3}, "method": "The learned potential PET-MAD-S 1.6 cooled 6 melts of about 102 atoms (starting temperature 4000 to 4500 K) at 88 to 99 K/ps, with its pressure corrected to DFT's, to 45% of their starting temperature, and then to 300 K in a few ps. r²SCAN+rVV10 then relaxed each glass's atoms and volume at 0 K. Springs kept the hot anions from pairing. So fast a quench leaves more disorder than a real glass has, and the composition may really crystallise or unmix. VASP then calculated the cells in r²SCAN+rVV10 at one k-point, without spin. A cell counts as relaxed if no force is over 0.15 eV/Å. A learned potential proposes how the ions follow a strain or a field, and directions in which it slides are pinned. That can leave one cell's modulus a fifth too high. The moduli are Voigt's averages, an upper bound. Neighbours are counted within 1.32 times the cation's usual distance to its three nearest anions, and their means are over the cations. The mean bond length averages each kind of bond's median. The formation energy is from the elements' crystals and molecules, whose runs had their own cutoff and k-meshes, with no correction. The electrons' responses are plain r²SCAN's. The spectrum is of independent electrons on a finer mesh, with the empty bands raised by HSE06's shift. Tauc's line is fitted where α is 30,000 to 200,000 per cm, and no gap is given where it ends well below the cells' lowest transitions. The index is at 633 nm, from ε∞ in a finite field, with that spectrum's dispersion.", "check_against_measurements": {"summary": "Against measurements on dense films and bulk glasses of oxides and oxynitrides, this method's mean error, and its root-mean-square error in a change, were: density 1% low and 5% (45 cases); Young's modulus 18% low and 21% (29 cases); index 1% high and 3% (34 cases); dielectric constant κ 3% low and 37% (76 cases); Tauc gap 13% low and 23% (31 cases, and 1 with no value). Over amorphous materials of all sorts, they were 1% high and 2% for 50 bond lengths, and 1% high and 13% for 53 coordination numbers. No formation energy or thermal conductivity was compared.", "properties": {"density": {"bar": "met", "least_change_taken_as_resolved": "12%"}, "Young's modulus": {"bar": "missed, with an error in a change of 21% (23% among films), against a bar of 11% and 64% for predicting no change", "least_change_taken_as_resolved": "26%"}, "refractive index": {"bar": "missed, with an error in a change of 4.1% among films, against a bar of 3.5% and 19% for predicting no change", "least_change_taken_as_resolved": "7%"}, "dielectric constant κ": {"bar": "missed, with an error in a change of 37% (45% among films), against a bar of 15% and 90% for predicting no change", "least_change_taken_as_resolved": "57%"}, "Tauc gap": {"bar": "missed, with an error in a change of 23%, against a bar of 9% and 39% for predicting no change", "least_change_taken_as_resolved": "26%"}, "mean bond length": {"bar": "missed, with an error in a change of 2.7% among films, against a bar of 2% and 22% for predicting no change", "least_change_taken_as_resolved": "4%"}, "mean coordination number": {"bar": "missed, with an error in a change of 13% (15% among films), against a bar of 10% and 69% for predicting no change", "least_change_taken_as_resolved": "17%"}}}, "density_g_per_cm3": {"mean": 6.313, "standard_error": 0.051, "cells": 6}, "youngs_modulus_gpa": {"mean": 141.19, "standard_error": 6.573, "cells": 6}, "refractive_index": {"mean": 1.908, "standard_error": 0.01, "cells": 4}, "static_dielectric_constant": {"mean": 13.098, "standard_error": 0.403, "cells": 4}, "tauc_gap_ev": {"mean": 5.782, "standard_error": 0.064, "cells": 4}, "mean_coordination": {"mean": 5.507, "standard_error": 0.06, "cells": 6}, "mean_bond_length_angstrom": {"mean": 1.993, "standard_error": 0.004, "cells": 6}, "formation_energy_ev_per_atom": {"mean": -3.495, "standard_error": 0.008, "cells": 6}, "reuss_lower_bound_on_youngs_modulus_gpa": 127.95, "neighbours": {"Al": {"O": {"number": 4.531, "median_distance_angstrom": 1.806}}, "Hf": {"O": {"number": 6.317, "median_distance_angstrom": 2.101}}, "O": {"Al": {"number": 0.74, "median_distance_angstrom": 1.806}, "Hf": {"number": 1.628, "median_distance_angstrom": 2.101}, "Sc": {"number": 0.434, "median_distance_angstrom": 2.131}, "Si": {"number": 0.276, "median_distance_angstrom": 1.638}}, "Sc": {"O": {"number": 6.071, "median_distance_angstrom": 2.131}}, "Si": {"O": {"number": 4.154, "median_distance_angstrom": 1.638}}}, "spectrum": {"note": "Near and below the gap it includes the defect states that so fast a quench leaves.", "photon_energy_ev": [4.8, 5.3, 5.8, 6.3, 6.8, 7.3, 7.8, 8.3, 8.8], "epsilon_2": [0.0, 0.002, 0.059, 0.304, 1.1, 2.232, 3.26, 3.824, 4.068]}, "notes_on_the_results": {"remarks": ["HSE06's highest filled and lowest empty levels at Γ, which may be a defect's, lie 5.54, 5.13, 5.57, 5.74 eV apart in the cells. It puts the six levels on each side of the gap 1.20 eV further apart, on average, than r²SCAN does.", "Tauc's line is fitted to the cells' mean r²SCAN spectrum of independent electrons, raised by that much, where α is 30,000 to 200,000 cm⁻¹. α first reaches 10,000 cm⁻¹ at 5.90 eV and 100,000 cm⁻¹ at 6.60 eV.", "The cells' own indices are 1.935, 1.885, 1.905, 1.906, and those cells' mean density is 6.297 g/cm³."]}, "run_times": ["melt and quench on the learned potential PET-MAD-S 1.6 (with VASP's single points, to correct its pressure), 6 runs (98 to 103 atoms): 6,088 to 6,883 s each on 4 vCPUs (AMD EPYC).", "r²SCAN+rVV10 relaxation in VASP, 6 runs (98 to 103 atoms): 338 to 1,543 s each on 16 vCPUs (AMD EPYC, Intel Xeon).", "r²SCAN response to a field in VASP, 4 runs (98 to 103 atoms): 1,117 to 2,321 s each on 16 vCPUs (AMD EPYC, Intel Xeon).", "r²SCAN+rVV10 force constants in VASP, 4 runs (98 to 103 atoms): 706 to 1,194 s each on 16 vCPUs (AMD EPYC, Intel Xeon).", "r²SCAN+rVV10 elastic constants in VASP, 6 runs (98 to 103 atoms): 1,019 to 1,922 s each on 16 vCPUs (AMD EPYC, Intel Xeon).", "HSE06 levels in VASP, 4 runs (98 to 103 atoms): 182 to 231 s each on 16 vCPUs (AMD EPYC).", "r²SCAN optical spectrum in VASP, 4 runs (98 to 103 atoms): 528 to 851 s each on 16 vCPUs (AMD EPYC, Intel Xeon)."]}